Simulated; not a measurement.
{"formula": "RbNbNiS3", "space_group": "P2_1/m", "property": "Bader charges", "method": {"name": "r²SCAN, with Bader's analysis of the density", "program": "our DFT code", "known_error": "In our tests on over 100 crystals, our DFT code's and VASP's mean charges of an element differed by 0.01 e in the median, and by about 0.3 e at most, in perchlorates, where our DFT code's match a calculation with all the electrons."}, "notes": ["Sites are numbered by element in the order of the structure's list, and are given only where an element's atoms differ by 0.05 e or more.", "A Bader charge is not an oxidation state: in a salt it's usually smaller, and in an alloy it also counts how the atoms share the space.", "Our own script averages the atoms' charges, and gives any maximum of the density on a bond between two like atoms of a non-metal or metalloid to those atoms.", "Electrons between the atoms, as in an electride, count as an atom's unless the density has a maximum there."], "caution": "The crystal's structure or ground state is in some doubt; see the notes after the results.", "structure": {"cell": {"a": 8.667, "b": 3.562, "c": 9.335, "beta": 116}, "sites": [["Rb", "2e", 0.2619, 0.25, 0.2432], ["Ni", "2e", 0.4096, 0.25, 0.8896], ["Nb", "2e", 0.7987, 0.25, 0.3265], ["S", "2e", 0.3818, 0.25, 0.641], ["S", "2e", 0.7056, 0.25, 0.0456], ["S", "2e", 0.9757, 0.25, 0.6383]], "relaxed_in": "r²SCAN", "starting_structure": "a calculated one from the Open Quantum Materials Database"}, "values": {"mean_charges_e": {"Rb": 0.82, "Ni": 0.33, "Nb": 1.86, "S": -1.01}, "charges_of_unlike_sites_e": {"S1": -1.02, "S2": -0.89, "S3": -1.1}, "mean_basin_volumes_Å3": {"Rb": 26.3, "Ni": 11.6, "Nb": 12.3, "S": 25.8}}, "ground_state": {"method": "r²SCAN", "program": "our DFT code", "energy_above_hull_meV_per_atom": 1, "magnetic_order": "none"}, "notes_on_the_results": {"notes": ["The remaining notes are on the crystal's structure and ground state.", "The ground state's bands, in r²SCAN, touch or overlap only slightly, and that functional can close a real gap."]}, "run_times": {"this_property": ["Our DFT code, r²SCAN single point with Bader charges (12 atoms, 336 k-points): 28 s on 16 vCPUs (Intel Xeon)."]}}